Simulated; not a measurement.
{"formula": "Co2TiSi", "space_group": "Fm-3m", "property": "relaxed structure and ground state", "method": {"name": "optB88-vdW", "program": "VASP 6.6.1", "in_general": "The crystal is relaxed with density functional theory in VASP, a plane-wave PAW code, using optB88-vdW, a nonlocal van der Waals functional, with spin. DFT starts from a learned potential's guess (PET-MAD or PET-OMat) where that lies near the starting structure, and from the starting structure too where the guess goes far. A few collinear magnetic orders are tried wherever a moment survives, and the relaxation keeps the starting symmetry unless such an order lowers it. All this is at 0 K, for perfectly ordered crystals, without zero-point energy, spin–orbit coupling or a Hubbard U. VASP gives the energies, forces and stresses, and our own optimiser moves the atoms and the cell, with the stress corrected for the finite cutoff.", "caveats": ["This functional's exchange is a GGA's, which makes a magnetic insulator's gap far too narrow, or closes it. In our test rev-vdW-DF2 gave NiCl₂ 1.0 eV, where HSE06 gave 4.2."]}, "notes": ["This functional's exchange is a GGA's, which makes a magnetic insulator's gap far too narrow, or closes it. In our test rev-vdW-DF2 gave NiCl₂ 1.0 eV, where HSE06 gave 4.2."], "structure": {"cell": {"a": 5.745}, "sites": [["Co", "8c", 0.25, 0.25, 0.25], ["Ti", "4a", 0, 0, 0], ["Si", "4b", 0.5, 0.5, 0.5]], "relaxed_in": "optB88-vdW", "starting_structure": "a calculated one from the Materials Project", "before_relaxation": {"space_group": "Fm-3m", "cell": {"a": 5.716}, "sites": [["Co", "8c", 0.25, 0.25, 0.25], ["Ti", "4a", 0, 0, 0], ["Si", "4b", 0.5, 0.5, 0.5]]}}, "values": {"volume_Å3_per_atom": 11.85, "density_g_per_cm3": 6.79, "formation_energy_eV_per_atom": -0.627, "band_gap_eV": 0.0, "magnetic_order": "ferromagnetic", "net_spin_moment_μB_per_formula_unit": 2.0, "largest_atomic_spin_moment_μB": 1.01}, "notes_on_the_results": {"notes": ["Relaxed Co₂TiSi: space group Fm-3m, 4 atoms in the primitive cell, 11.85 Å³ per atom, 6.79 g/cm³", "Neighbours: Co has 4 Ti at 2.49 Å, 4 Si at 2.49 Å and 6 Co at 2.87 Å. Ti has 8 Co at 2.49 Å and 6 Si at 2.87 Å. Si has 8 Co at 2.49 Å and 6 Ti at 2.87 Å.", "Formation energy: −0.627 eV per atom, from ferromagnetic hcp Co (space group P6_3/mmc), hcp Ti (space group P6_3/mmc) and Si (space group Fd-3m).", "Magnetism: ferromagnetic, with a net moment of 2.00 μB per formula unit (μ₀M = 0.491 T). The moments within atomic spheres, whose radii are about 0.4 of each atom's shortest bond and so grow with it, are Co 1.01 μB.", "This is the lowest state found from eight collinear starts. On the structure relaxed from parallel spins, rougher runs with fewer k-points give the states these energies in meV per Co, by the share of Co–Co pairs that are opposed: parallel, 0; 1/6 at 2.87 Å, +39; half at 2.87 Å (0.6 μB on Co), +56; 1/3 at 2.87 Å (0.7 μB on Co), +72. One opposed order ends in a cell of another shape, which differs from this one by a strain of up to 12%, and lies 45 meV per Co above this state. That isn't a coupling of the spins, so the list's differences are counted instead. An order that turns over less often, as with two layers up and two down, or unevenly, as with one spin in four, lies closer to parallel spins, at +32 meV per Co with the full k-points, but isn't counted as the best other state. At least one more order whose period is longer than the shortest in its direction lies closer too, and isn't counted either. The list leaves out further states, from +74 up.", "Band gap (optB88-vdW): none, so it is a metal. Its electrons could fill whole bands, but these overlap the next by at least 0.72 eV. The density of states at the Fermi level, averaged over about 0.1 eV, is 0.27 per eV per atom. Its spin polarisation is 93%, in favour of the majority spin. It is a half-metal: the minority spin has a gap of 0.72 eV, with the Fermi level 0.60 eV above the gap's lower edge. But the average reaches an edge of that gap, so the polarisation isn't a half-metal's 100% in the other spin, and the crystal may only be near one."]}, "run_times": {"this_calculation": ["VASP, optB88-vdW single point, 9 runs: from 24 s (4 atoms, 5×5×5 k-mesh, spin-polarised, light settings) to 3.2 min (8 atoms, 486 k-points, spin-polarised) on 16 vCPUs, summing to 12 min.", "VASP, optB88-vdW single point, 2 runs (16 atoms, spin-polarised): 3.9 min (128 k-points, light settings) and 6.9 min (256 k-points) on 32 vCPUs (AMD EPYC).", "The learned potential PET-OMat, finite-difference Hessian to precondition DFT's relaxation, 6 runs: from 7 s (4 atoms) to 9 s (8 atoms) on 4 vCPUs (AMD EPYC), summing to 49 s.", "VASP, optB88-vdW relaxation, 5 runs (spin-polarised): from 88 s (4 atoms, 432 k-points, 3 steps) to 28 min (8 atoms, 216 k-points, 15 steps) on 16 vCPUs, summing to 62 min.", "VASP, optB88-vdW relaxation (16 atoms, 128 k-points, spin-polarised, 5 steps): 18 min on 32 vCPUs (AMD EPYC).", "VASP, optB88-vdW single point with band energies (4 atoms, 13×13×13 k-mesh, bands at 107 k-points, spin-polarised): 1.7 min on 16 vCPUs (Intel Xeon).", "Together these used 35 vCPU-hours."]}}